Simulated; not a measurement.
{"formula": "C20H12F4N2", "space_group": "P2_1/c", "property": "relaxed structure and formation energy", "method": {"name": "r²SCAN+rVV10", "program": "dft", "known_error": "On molecular and organic crystals with hydrogen in our tests, none with a Hubbard U, it put 14 formation energies 0.1 eV per atom below their measured enthalpies, and made volumes 5% too small, on average. Its competing phases and elements may have used any of our builds. Put on one zero, their energies agreed within 0.13 meV per atom in nine of ten, but about one magnetic run in fifty ended in another state."}, "notes": ["The hull is built from a list of measured and predicted phases of these elements, in the same method. Most of those were relaxed by a learned potential and then loosely by DFT, which in a few left the potential's cell as it was.", "The formation energy leaves out zero-point energy, which matters with so much hydrogen.", "The cohesive energy is relative to free atoms, and not to free molecules.", "An organic compound can lie far above the hull and still keep, since its bonds change only over high barriers.", "The groups are judged by their atoms' distances, and leave out bonds to metals.", "A label such as C1 counts that element's sites, in the structure's order.", "The formation energy is relative to graphite, H₂ molecules, N₂ molecules and F₂ molecules.", "Our list of phases has no other structure of this formula, so none was compared.", "In a crystal of molecules, the gap in r²SCAN+rVV10 was typically 35 to 45% narrower than by G₀W₀ in our tests."], "values": {"formation_energy_eV_per_atom": -0.172, "energy_above_hull_meV_per_atom": 343, "cohesive_energy_eV_per_atom": 5.31, "band_gap_eV": 2.06, "gap_is_direct": false, "least_direct_gap_eV": 2.41, "density_g_per_cm3": 1.62, "volume_Å3_per_atom": 9.6, "magnetic_order": "none", "covalent_groups_of_non_metals_per_formula_unit": {"C20H12F4N2": 1}, "dimensions_of_bonding": 0, "is_polar": false, "nearest_neighbours_Å": {"C–H": 1.08, "C–N": 1.28, "C–F": 1.34, "C–C": 1.38}, "neighbours": {"C1, C2, C7, C9 and C10": "1 H at 1.08 to 1.09 Å and 2 C at 1.38 to 1.40 Å (C–C–C 118 to 121°)", "C3": "3 C (2 at 1.40 and 1 at 1.45 Å)", "C4": "1 H at 1.10 Å, 1 N at 1.28 Å and 1 C at 1.45 Å (N–C–C 123°)", "C5": "1 N at 1.39 Å and 2 C at 1.40 Å", "C6 and C8": "1 F at 1.34 to 1.35 Å and 2 C at 1.38 to 1.40 Å", "H1, H2, H3, H4, H5 and H6": "1 C at 1.08 to 1.10 Å", "N": "2 C at 1.28 and 1.39 Å (118° apart)", "F1 and F2": "1 C at 1.34 to 1.35 Å"}, "lowest_mixture_of_other_formulas": [{"formula": "C", "share_of_atoms": 0.513}, {"formula": "NH4HF2", "space_group": "Pmna", "share_of_atoms": 0.421, "formation_energy_eV_per_atom": -1.183, "structure_is_from": "the Materials Project"}, {"formula": "CH4", "space_group": "I-43m", "share_of_atoms": 0.066, "formation_energy_eV_per_atom": -0.258, "structure_is_from": "the Materials Project"}], "energy_above_that_mixture_meV_per_atom": 343}, "structure": {"cell": {"a": 16.734, "b": 3.69, "c": 11.876, "beta": 95.68}, "sites": [["C", "4e", 0.0232, 0.0231, 0.3904], ["C", "4e", 0.0512, 0.6502, 0.0873], ["C", "4e", 0.0751, 0.63, 0.9774], ["C", "4e", 0.1538, 0.732, 0.4582], ["C", "4e", 0.2617, 0.6492, 0.3564], ["C", "4e", 0.2845, 0.0219, 0.7595], ["C", "4e", 0.323, 0.7548, 0.9403], ["C", "4e", 0.3645, 0.093, 0.7481], ["C", "4e", 0.4029, 0.6741, 0.4274], ["C", "4e", 0.4247, 0.5031, 0.3307], ["H", "4e", 0.0427, 0.0427, 0.3063], ["H", "4e", 0.0922, 0.7356, 0.6547], ["H", "4e", 0.1888, 0.6159, 0.5324], ["H", "4e", 0.307, 0.606, 0.0132], ["H", "4e", 0.4489, 0.7579, 0.4928], ["H", "4e", 0.4866, 0.0558, 0.8185], ["N", "4e", 0.1818, 0.7562, 0.8614], ["F", "4e", 0.2288, 0.1273, 0.6768], ["F", "4e", 0.3828, 0.238, 0.1533]], "relaxed_in": "r²SCAN+rVV10", "before_relaxation": {"source": "a measured one from the Crystallography Open Database", "space_group": "P2_1/c", "cell": {"a": 16.87, "b": 3.777, "c": 12.01, "beta": 95.32}, "sites": [["C", "4e", 0.0244, 0.0234, 0.3923], ["C", "4e", 0.0499, 0.65, 0.0858], ["C", "4e", 0.0746, 0.629, 0.9781], ["C", "4e", 0.1536, 0.7366, 0.4586], ["C", "4e", 0.2624, 0.6566, 0.3583], ["C", "4e", 0.2845, 0.0138, 0.7636], ["C", "4e", 0.3228, 0.7496, 0.9409], ["C", "4e", 0.3636, 0.0908, 0.7516], ["C", "4e", 0.4019, 0.6732, 0.4276], ["C", "4e", 0.423, 0.5009, 0.3326], ["H", "4e", 0.041, 0.0406, 0.3191], ["H", "4e", 0.0842, 0.7485, 0.6445], ["H", "4e", 0.1852, 0.6295, 0.5191], ["H", "4e", 0.3096, 0.6321, 0.0066], ["H", "4e", 0.4422, 0.7393, 0.4843], ["H", "4e", 0.4771, 0.0524, 0.8238], ["N", "4e", 0.1819, 0.7424, 0.8634], ["F", "4e", 0.2291, 0.1118, 0.6815], ["F", "4e", 0.3815, 0.241, 0.1584]]}}, "measured": ["Measured at 100 K: a = 16.870 Å, b = 3.777 Å, c = 12.010 Å and β = 95.32° (Dhingra et al., CrystEngComm, 2018; COD 7229793). The relaxed volume is 4.2% smaller. In the measured cell, the relaxed fractional coordinates put every atom but H within 0.09 Å of its measured place, and every H within 0.18 Å. A measured place of H is often rough, above all where it was found with X-rays, which hardly see H and put it too near the atom that it is bonded to."], "notes_on_the_results": {"notes": ["DFT reaches this structure both by itself and after a learned potential has taken the relaxation's first steps. No distortion of lower symmetry was looked for, except any that an order of spins or orbitals brings, so the crystal may be unstable against one.", "The strongest bonds, judged by their lengths, form separate C₂₀H₁₂N₂F₄ groups, and the shortest contact between those is H–H at 2.30 Å. Between atoms other than H it is C–F at 3.13 Å.", "No moments survive from a start with parallel spins.", "The band gap is indirect, from the zone-boundary point k = (0.5, 0, 0) to the zone-boundary point k = (0, 0.5, 0). The least direct gap lies at the zone-boundary point k = (0.5, 0, 0). Here k is in the reciprocal axes of the conventional cell."]}, "run_times": {"relaxation_and_ground_state": ["The learned potential PET-MAD, first guess at the structure, which DFT may not use (76 atoms): 46 s on 4 vCPUs (AMD EPYC).", "r²SCAN+rVV10 single point, 2 runs (76 atoms, 12 k-points, spin-polarised): 13 to 30 s each on 16 vCPUs.", "r²SCAN+rVV10 relaxation, 5 runs (76 atoms): from 15 s (10 k-points, 5 steps) to 28 s (12 k-points, 15 steps) on 16 vCPUs, summing to 1.7 min.", "r²SCAN+rVV10 single point with band energies, 2 runs (76 atoms, 12 k-points): 9 s (bands at 10 k-points) and 16 s (bands at 38 k-points) on 16 vCPUs (AMD EPYC).", "Together these used 49 vCPU-minutes."]}}